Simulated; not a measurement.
{"formula": "CsInO2", "space_group": "Pna2_1", "property": "refractive index and optical absorption", "method": {"name": "r²SCAN by independent particles, moved to HSE06's gap, without excitons, local fields, phonons or spin–orbit coupling", "program": "dft", "known_error": "In our tests on 54 crystals with direct gaps over 1.2 eV, it missed the refractive index measured below the gap by 3% on average, while Abbe numbers were about a quarter too high, and absorption near the edge was often only half the measured."}, "notes": ["The onsets share the error of HSE06's gap. In our tests on 31 oxides and halides of Zn, Cd, Ga, In, Ge, Sn or Sb, HSE06's gap was nearly always narrower than the measured one, by 0.55 eV on average.", "The remaining notes are on the crystal's structure and ground state.", "Another structure of this formula, one from OQMD in space group I-42d, lies 7 meV per atom below the crystal.", "The gap in r²SCAN is typically 20 to 30% too narrow, by our tests."], "values": {"refractive_index_at_long_wavelengths": 1.83, "electronic_permittivity": 3.34, "refractive_index_at_589_nm": 1.88, "refractive_index_at_589_nm_by_polarisation": {"along a": 1.86, "along b": 1.9, "along c": 1.88}, "birefringence_at_long_wavelengths": 0.04, "birefringence_at_589_nm": 0.042, "abbe_number": 20, "onset_of_direct_absorption_at_1_per_μm_eV": 3.47, "onset_above_band_gap_eV": 0.03, "onset_of_direct_absorption_at_10_per_μm_eV": 4.01, "direct_absorption_at_589_nm_per_μm": 0, "efficiency_of_an_ideal_solar_cell_0.5_μm_thick_by_direct_absorption_percent": 1.4}, "structure": {"cell": {"a": 6.175, "b": 9.049, "c": 6.13}, "sites": [["Cs", "4a", 0.0155, 0.1237, 0], ["In", "4a", 0.0323, 0.6247, 0.014], ["O", "4a", 0.0144, 0.5663, 0.3393], ["O", "4a", 0.1544, 0.1927, 0.454]], "relaxed_in": "r²SCAN", "starting_structure": "a calculated one from the Alexandria database"}, "ground_state": {"method": "r²SCAN", "program": "dft", "energy_above_hull_meV_per_atom": 9, "magnetic_order": "none"}, "notes_on_the_results": {"notes": ["Every transition is moved up by 0.91 eV, which makes the least direct gap 3.45 eV, as in HSE06. That is also its band gap.", "The transition across r²SCAN's least direct gap, at Γ, is allowed: its Kane energy 2|p|²/m is 1.41 eV, as a mean over polarisations (4.2 along a, 0.00 along b and 0.00 along c). Another strong transition lies only 0.04 eV higher, and isn't counted.", "Some polarisation reaches 1 per μm at 3.45 eV, and at 3.61 eV all of them do, a spread of 0.16 eV. By axis, it is first reached at 3.45 eV along a, 3.61 eV along b and 3.48 eV along c.", "Up to 10 eV, the mean ε₂, smoothed by 0.1 eV, has peaks of 2.6 at 5.4 eV and 2.7 at 9.3 eV."]}, "run_times": {"this_property": ["HSE06 single point with band energies (16 atoms, 36 k-points, bands at 7 k-points): 55 s on 16 vCPUs (Intel Xeon).", "r²SCAN single point with independent-particle optics (16 atoms, 75 k-points, 133 bands, k·p interpolation between the k-points): 91 s on 4 vCPUs (Intel Xeon).", "r²SCAN single point with independent-particle optics (16 atoms, 75 k-points, 1 k-point for the optics, 31 empty bands): 39 s on 4 vCPUs (Intel Xeon).", "Together these used 23 vCPU-minutes."]}}